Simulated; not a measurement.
{"formula": "LaPd2P2", "space_group": "I4/mmm", "property": "optical response and colour of a metal", "method": {"name": "r²SCAN", "program": "dft", "known_error": "In our tests on 21 metals, its reflectance near 633 nm missed the measured one by 4 percentage points in the median, but by 19 to 28 in copper, TiN and AuAl₂, and in an earlier test by 38 in VN."}, "notes": ["The spectrum is that of independent particles, without local fields or spin–orbit coupling. The free electrons' damping isn't calculated, but taken as 0.1 eV. The transitions between bands are smeared by 0.1 eV, and their lifetimes, which would smooth peaks and dips, are left out.", "A reflectance is a flat surface's at normal incidence, and the colour is that of its mirror reflection in daylight. They and ε are means over polarisations. The film is free-standing and has that mean ε, and the sunlight is AM1.5G. The sphere is far smaller than the wavelength, and a value for a range is a mean over photon energy.", "r²SCAN misplaces the f levels of La, so the transitions from or to them are unreliable.", "The lowest plasmon is taken as the first energy at which ε₁ rises through zero with an ε₂ under 2, or under 5 if that zero is sharp. The strongest peak of energy loss can lie far higher. Over 8 eV ε₁ often grazes zero, so the plasmon can be many eV wide, and another zero could have counted. Its energy hasn't been tested against measurement."], "caution": "The crystal's structure or ground state is in some doubt; see the notes after the results.", "structure": {"cell": {"a": 4.215, "c": 9.926}, "sites": [["La", "2a", 0, 0, 0], ["Pd", "4d", 0, 0.5, 0.25], ["P", "4e", 0, 0, 0.3865]], "relaxed_in": "r²SCAN", "starting_structure": "a calculated one from the Materials Project"}, "values": {"unscreened_plasma_energy_of_free_electrons_eV": 4.31, "least_unscreened_plasma_energy_over_polarisations_eV": 4.09, "polarisation_of_plasmon_and_onset": "along c", "lowest_plasmon_eV": 15.02, "interband_onset_eV": null, "reflectance_percent": {"450 nm": 44, "550 nm": 42, "633 nm": 44, "650 nm": 44}, "permittivity_at_633_nm": {"ε1": 1.4, "ε2": 11}, "interband_ε2": {"0.5 eV": 16, "0.75 eV": 11, "1 eV": 19, "1.25 eV": 21, "1.5 eV": 18, "2 eV": 11, "3 eV": 11, "5 eV": 8.8}, "colour_CIELAB": {"L*": 71, "a*": 0, "b*": -1, "C*": 1}, "sunlight_absorbed_by_an_opaque_piece_percent": 52, "daylight_through_a_10_nm_film_percent": 37, "width_of_hyperbolic_range_eV": 0.0, "absorption_of_a_small_sphere_in_water_um2_per_um3": {"400 to 700 nm": 15, "700 to 1350 nm": 7.6}, "mean_interband_ε2_from_800_to_2500_nm": 17}, "ground_state": {"method": "r²SCAN", "program": "dft", "energy_above_hull_meV_per_atom": 17, "magnetic_order": "none"}, "notes_on_the_results": {"notes": ["The free electrons' plasma energy is 4.31 eV (4.1 across c and 4.7 along c). The plasmon is given for light polarised along c, where the crystal conducts best. That polarisation's ε₁ first rises through zero at 0.73 eV, but with an ε₂ of 15 that is too damped to count as a plasmon. The lowest zero that is sharp, or has little loss, is the plasmon at 15.02 eV.", "Up to 8 eV, the mean ε₂ of the transitions between bands has local peaks of 22 at 1.2 eV, 13 at 2.5 eV and 9.1 at 7.2 eV. For light polarised along c, the ε₂ of the transitions between bands is already over 1 at 0.3 eV, the lowest energy that is looked at, so no onset is given. A clear window, in which it stays under 1 just above the plasmon, is looked for only where the plasmon lies under 5 eV.", "At 633 nm, by axis, ε is 7.2 + 8.4i across c and −10 + 17i along c. Depending on the polarisation, it reflects 33% across c and 65% along c, a contrast of 32 points.", "The absorption of a small sphere of it in water has no strong, clear peak between 0.5 and 5 eV, but rises to 41 μm² per μm³ by 5 eV. The sphere's plasmon needs ε₁ near −3.5 and a small ε₂.", "From 1.32 eV to 3.07 eV, ε₁ is negative for one polarisation and positive for another, and that is the widest of several such stretches. But to count as hyperbolic it has to be larger in size than ε₂ in both, and no such range is 0.05 eV wide. Within that stretch it comes nearest at 1.96 eV, where ε is 7.2 + 8.4i across c and −10 + 17i along c.", "The remaining notes are on the crystal's structure and ground state.", "Learned potentials relaxed some other structures of this formula and put them higher, and DFT didn't calculate them, so one may still be lower."]}, "run_times": {"this_property": ["r²SCAN single point with independent-particle optics (5 atoms, 600 k-points, 49 empty bands, k·p interpolation between the k-points): 4.1 min on 4 vCPUs (AMD EPYC)."]}}